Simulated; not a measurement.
{"formula": "LaCuMg2Se4", "space_group": "Cmcm", "property": "orbital make-up of the electronic states", "method": {"name": "r²SCAN, with Löwdin's projections of the states", "program": "our DFT code", "known_error": "In our tests on 61 crystals, our DFT code and VASP agreed within 0.05 eV on a centre and 1 point on a share nine times in ten, but another choice of orbitals often changes a share by 10 to 60% of itself, and typically moves a centre by 0.1 eV, or by 0.3 for an early metal's d and 0.7 for a metal's p."}, "notes": ["Our DFT code projects the states on free atoms' orbitals, made orthogonal by Löwdin's method, and our own script averages over energy, so counts and shares are approximate.", "A shell's centre is the mean energy of the middle 80% of its filled states, over all its element's atoms, and its marks are the means around their 10% and 90% points. Its count includes its share of the bonds, so a formally empty shell has one too.", "Energies are from the valence-band top, and states are counted down to −12 eV, or −17 for La 5d and Se 4p. A shell may have gaps between its marks, so its centre is a mean and needn't be a level. Weight in a distant band can pull a mark far out, and the centre too.", "The shares of the highest filled and the lowest empty state are means over any states that are degenerate with them. Those within 0.3 eV can differ, since a flatter band nearby can outweigh that state.", "The rest of the states lies in shells that aren't named, such as most elements' outer s, or in no orbital, as between the atoms. Most metals' empty p shells aren't projected on, so their neighbours' counts and shares take in part of that weight.", "The d shell of La is wide enough to take in part of the neighbours' states, so its weight in the filled states can be too high.", "The f shell of La is empty in the free atom, so its count is mixed in from other states, and its weight in the filled states depends much on the projection.", "r²SCAN puts the empty f levels of La too low, so their share of the lowest empty states can be too high.", "These states are calculated without spin–orbit coupling, which would split Se 4p.", "The remaining notes are on the crystal's structure and ground state.", "r²SCAN puts Cu's and Ag's filled d levels too high, so such a compound's gap is typically 0.6 to 1.1 eV too narrow, and can close."], "values": {"filled_shells": {"La 5d": {"electrons_per_atom": 1.8, "centre_eV": null, "lower_mark_eV": null, "upper_mark_eV": -1.1}, "La 4f": {"electrons_per_atom": 0.2, "centre_eV": -1.7, "lower_mark_eV": -4.0, "upper_mark_eV": -0.5}, "Cu 3d": {"electrons_per_atom": 9.8, "centre_eV": -1.98, "lower_mark_eV": -3.7, "upper_mark_eV": -0.7}, "Se 4p": {"electrons_per_atom": 5.1, "centre_eV": -2.79, "lower_mark_eV": -4.8, "upper_mark_eV": -0.9}}, "shares_within_0.3_eV_of_the_valence_band_top_percent": {"Se 4p": 64, "Cu 3d": 29, "La 4f": 2, "La 5d": 2, "the rest": 3}, "shares_within_0.3_eV_of_the_conduction_band_bottom_percent": {"La 5d": 64, "Se 4p": 11, "Cu 3d": 5, "La 4f": 4, "the rest": 16}, "shares_of_the_highest_filled_state_percent": {"Se 4p": 63, "Cu 3d": 31, "La 4f": 3, "La 5d": 1, "the rest": 1}, "shares_of_the_lowest_empty_state_percent": {"La 5d": 67, "Se 4p": 7, "Cu 3d": 5, "the rest": 20}}, "structure": {"cell": {"a": 4.01, "b": 13.065, "c": 13.51}, "sites": [["La", "4c", 0, 0.1211, 0.25], ["Cu", "4c", 0, 0.8487, 0.25], ["Mg", "8f", 0, 0.3742, 0.0583], ["Se", "4a", 0, 0, 0], ["Se", "4c", 0, 0.4494, 0.25], ["Se", "8f", 0, 0.2722, 0.6137]], "relaxed_in": "r²SCAN", "starting_structure": "a calculated one from the Alexandria database"}, "ground_state": {"method": "r²SCAN", "program": "our DFT code", "energy_above_hull_meV_per_atom": 48, "magnetic_order": "none"}, "notes_on_the_results": {"notes": ["Part of La 5d lies far down, among the s bands, which pull its lower mark down to −11.4 eV, and can pull its centre too, which comes out at −3.56 eV, so neither is given as a value."]}, "run_times": {"this_property": ["Our DFT code, r²SCAN single point with density of states (16 atoms, 147 k-points, 900-point k-mesh for the density of states): 58 s on 16 vCPUs (AMD EPYC)."]}}